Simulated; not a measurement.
{"material": "amorphous Ta₀.₉Er₀.₁O₂.₄ on GaN", "family": "amorphous insulators on GaN and silicon carbide", "design": {"channel": "GaN", "host": "Ta", "guest": "Er", "share": 0.1, "nitrogen": 0}, "what": "one periodic stack of amorphous Ta₀.₉Er₀.₁O₂.₄ and GaN(0001), with two interfaces", "formula": "Er3Ga120Ta27H18N120O81", "method": "Quenched from the melt with the learned potential PET-MAD, and partly relaxed in r²SCAN (our DFT code) with the channel's inner planes held. The barriers use this stack's line-up, HSE06 edges for the channel, and dielectric-dependent PBE0 edges for the vibrating glass. The channel is two mirrored halves, whose backs are capped with hydrogen and face each other across a gap.", "check_against_measurements": {"summary": "Barriers for holes were compared with 18 photoemission values from three groups, mostly of simple oxides on GaN. A change of insulator within one group's values was 0.63 eV off, against 1.03 eV for predicting no change, but among the metal oxides alone it was hardly better than predicting no change. Barriers for electrons failed the same check (1.6 eV off, no better than no change), and oxynitrides, the interface's own dipole and the other properties are unchecked.", "properties": {"barrier for holes": {"bar": "missed, with an error in a change of 0.63 eV, where 0.5 was allowed and predicting no change gives 1.03", "least_change_taken_as_resolved": "0.65 eV"}}, "failed": {"barrier for electrons": "an error in a change of 1.63 eV, against a bar of 0.50 and 1.60 for predicting no change"}}, "known_limit": "Against 12 measured cases on GaN and SiC, ten of this method's conduction edges were within about 0.8 eV, as often high as low. MgO's was about 3 eV too low, and that of an oxide of Al and Ti 1.5 eV too high. So a change in the barrier for electrons between insulators was no better than predicting none. Where our DFT code holds a lanthanide's 4f shell in the core, it uses pslibrary's PAW files with an added f projector. That projector was set by agreement with VASP, so a repeat in VASP isn't wholly independent.", "caveats": ["The learned potential treated Er as Y. DFT has Er with its 4f shell in the core, so the edges leave out any 4f levels.", "By our own rule, a cell is partly crystallised if its cations' strongest Bragg peak is over half a perfect crystal's. Glassy ones have 0.15 to 0.4 of it, and some lie between.", "The hybrid's gaps of these glasses can miss those of real films by about 2 eV either way. Silica's is 9.9 eV against a measured 8.9 (Afanas'ev and Stesmans, 2000), and MgO's barriers on GaN are 2.3 eV for holes and 0.1 for electrons, against a measured 1.2 and 2.8 (Supardan and colleagues, 2019)."], "against_photoemission": "This very pair wasn't compared. In the check's Ta₂O₅ on GaN, the insulator's conduction edge over the channel's valence edge is 0.78 eV above one group's measured value, and the barrier for holes is 0.44 eV above one group's measured value. This design may miss by another amount.", "quench_ps": 13.8, "partly_crystallised": false, "strongest_bragg_peak_of_the_cations": 0.251, "barriers_ev": {"electrons": 1.648, "holes": 0.821}, "r2scan_gap_at_one_k_point_ev": 2.39, "largest_force_left_ev_angstrom": 0.104, "structure_from_learned_potential": {"lattice_angstrom": [[9.567, 5.524, 0.0], [-9.567, 5.524, 0.0], [0.0, 0.0, 46.801]], "sites_fractional": [["Ga", 0.0014, 0.5042, 0.5992], ["Ga", 0.1675, 0.839, 0.5995], ["Ga", 0.0007, 0.0028, 0.5982], ["Ga", 0.1673, 0.3359, 0.5985], ["Ga", 0.3341, 0.6706, 0.5979], ["Ga", 0.3345, 0.1683, 0.6005], ["Ga", 0.502, 0.5026, 0.5986], ["Ga", 0.6695, 0.8379, 0.599], ["Ga", 0.503, 0.0039, 0.5987], ["Ga", 0.672, 0.3373, 0.6001], ["Ga", 0.8347, 0.6721, 0.5988], ["Ga", 0.8357, 0.1701, 0.5984], ["N", 0.1674, 0.6715, 0.5862], ["N", 0.3367, 0.0037, 0.5857], ["N", 0.1694, 0.1702, 0.5859], ["N", 0.3337, 0.5017, 0.5853], ["N", 0.5017, 0.8359, 0.5856], ["N", 0.5028, 0.3352, 0.5868], ["N", 0.6657, 0.6695, 0.5855], ["N", 0.8351, 0.0037, 0.5848], ["N", 0.6696, 0.1708, 0.5852], ["N", 0.8346, 0.5053, 0.5858], ["N", 0.001, 0.837, 0.5849], ["N", 0.0025, 0.3374, 0.5853], ["Ga", 0.1664, 0.6675, 0.5442], ["Ga", 0.3338, 0.0005, 0.5442], ["Ga", 0.1674, 0.1671, 0.5441], ["Ga", 0.3333, 0.4999, 0.5438], ["Ga", 0.5006, 0.8339, 0.5439], ["Ga", 0.5004, 0.3331, 0.5446], ["Ga", 0.6666, 0.6671, 0.5439], ["Ga", 0.8336, 0.0005, 0.5436], ["Ga", 0.667, 0.1673, 0.5439], ["Ga", 0.8332, 0.5006, 0.5442], ["Ga", 0.0002, 0.8337, 0.5437], ["Ga", 0.0002, 0.3338, 0.5438], ["N", 0.0, 0.5, 0.5303], ["N", 0.1667, 0.8333, 0.5303], ["N", 0.0, 0.0, 0.5303], ["N", 0.1667, 0.3333, 0.5303], ["N", 0.3333, 0.6667, 0.5303], ["N", 0.3333, 0.1667, 0.5303], ["N", 0.5, 0.5, 0.5303], ["N", 0.6667, 0.8333, 0.5303], ["N", 0.5, 0.0, 0.5303], ["N", 0.6667, 0.3333, 0.5303], ["N", 0.8333, 0.6667, 0.5303], ["N", 0.8333, 0.1667, 0.5303], ["Ga", 0.0, 0.5, 0.4885], ["Ga", 0.1667, 0.8333, 0.4885], ["Ga", 0.0, 0.0, 0.4885], ["Ga", 0.1667, 0.3333, 0.4885], ["Ga", 0.3333, 0.6667, 0.4885], ["Ga", 0.3333, 0.1667, 0.4885], ["Ga", 0.5, 0.5, 0.4885], ["Ga", 0.6667, 0.8333, 0.4885], ["Ga", 0.5, 0.0, 0.4885], ["Ga", 0.6667, 0.3333, 0.4885], ["Ga", 0.8333, 0.6667, 0.4885], ["Ga", 0.8333, 0.1667, 0.4885], ["N", 0.1667, 0.6667, 0.4748], ["N", 0.3333, 1.0, 0.4748], ["N", 0.1667, 0.1667, 0.4748], ["N", 0.3333, 0.5, 0.4748], ["N", 0.5, 0.8333, 0.4748], ["N", 0.5, 0.3333, 0.4748], ["N", 0.6667, 0.6667, 0.4748], ["N", 0.8333, 1.0, 0.4748], ["N", 0.6667, 0.1667, 0.4748], ["N", 0.8333, 0.5, 0.4748], ["N", 0.0, 0.8333, 0.4748], ["N", 1.0, 0.3333, 0.4748], ["Ga", 0.1667, 0.6667, 0.433], ["Ga", 0.3333, 1.0, 0.433], ["Ga", 0.1667, 0.1667, 0.433], ["Ga", 0.3333, 0.5, 0.433], ["Ga", 0.5, 0.8333, 0.433], ["Ga", 0.5, 0.3333, 0.433], ["Ga", 0.6667, 0.6667, 0.433], ["Ga", 0.8333, 1.0, 0.433], ["Ga", 0.6667, 0.1667, 0.433], ["Ga", 0.8333, 0.5, 0.433], ["Ga", 0.0, 0.8333, 0.433], ["Ga", 1.0, 0.3333, 0.433], ["N", 0.0, 0.5, 0.4194], ["N", 0.1667, 0.8333, 0.4194], ["N", 0.0, 0.0, 0.4194], ["N", 0.1667, 0.3333, 0.4194], ["N", 0.3333, 0.6667, 0.4194], ["N", 0.3333, 0.1667, 0.4194], ["N", 0.5, 0.5, 0.4194], ["N", 0.6667, 0.8333, 0.4194], ["N", 0.5, 0.0, 0.4194], ["N", 0.6667, 0.3333, 0.4194], ["N", 0.8333, 0.6667, 0.4194], ["N", 0.8333, 0.1667, 0.4194], ["Ga", 0.0, 0.5, 0.3775], ["Ga", 0.1667, 0.8333, 0.3775], ["Ga", 0.0, 0.0, 0.3775], ["Ga", 0.1667, 0.3333, 0.3775], ["Ga", 0.3333, 0.6667, 0.3775], ["Ga", 0.3333, 0.1667, 0.3775], ["Ga", 0.5, 0.5, 0.3775], ["Ga", 0.6667, 0.8333, 0.3775], ["Ga", 0.5, 0.0, 0.3775], ["Ga", 0.6667, 0.3333, 0.3775], ["Ga", 0.8333, 0.6667, 0.3775], ["Ga", 0.8333, 0.1667, 0.3775], ["N", 0.1667, 0.6667, 0.3639], ["N", 0.3333, 1.0, 0.3639], ["N", 0.1667, 0.1667, 0.3639], ["N", 0.3333, 0.5, 0.3639], ["N", 0.5, 0.8333, 0.3639], ["N", 0.5, 0.3333, 0.3639], ["N", 0.6667, 0.6667, 0.3639], ["N", 0.8333, 1.0, 0.3639], ["N", 0.6667, 0.1667, 0.3639], ["N", 0.8333, 0.5, 0.3639], ["N", 0.0, 0.8333, 0.3639], ["N", 1.0, 0.3333, 0.3639], ["H", 0.3333, 1.0, 0.3421], ["H", 0.1667, 0.1667, 0.3421], ["H", 0.3333, 0.5, 0.3421], ["H", 0.5, 0.8333, 0.3421], ["H", 0.6667, 0.6667, 0.3421], ["H", 0.6667, 0.1667, 0.3421], ["H", 0.8333, 0.5, 0.3421], ["H", 0.0, 0.8333, 0.3421], ["H", 1.0, 0.3333, 0.3421], ["Ga", 0.0005, 0.4996, 0.0006], ["Ga", 0.1701, 0.8364, 0.0001], ["Ga", 0.0032, 0.0012, 0.0007], ["Ga", 0.1683, 0.3327, 0.001], ["Ga", 0.3373, 0.6723, 0.999], ["Ga", 0.3322, 0.165, 0.9997], ["Ga", 0.4992, 0.5013, 0.9988], ["Ga", 0.6734, 0.8437, 0.9969], ["Ga", 0.5033, 0.0061, 0.0044], ["Ga", 0.6635, 0.3342, 0.0034], ["Ga", 0.8325, 0.6664, 0.9977], ["Ga", 0.8346, 0.1682, 0.002], ["N", 0.1679, 0.668, 0.0128], ["N", 0.3325, 0.0017, 0.0152], ["N", 0.1677, 0.1653, 0.0147], ["N", 0.3349, 0.5055, 0.0131], ["N", 0.5056, 0.8365, 0.0135], ["N", 0.4959, 0.3338, 0.0141], ["N", 0.6673, 0.6715, 0.0111], ["N", 0.8379, 0.0027, 0.0138], ["N", 0.6702, 0.1708, 0.016], ["N", 0.8339, 0.5035, 0.0139], ["N", 0.9993, 0.8304, 0.0129], ["N", 0.0027, 0.3344, 0.0143], ["Ga", 0.1673, 0.667, 0.055], ["Ga", 0.3324, 0.0006, 0.0562], ["Ga", 0.1669, 0.1662, 0.0557], ["Ga", 0.3339, 0.5011, 0.055], ["Ga", 0.5013, 0.8327, 0.0553], ["Ga", 0.4985, 0.3332, 0.0556], ["Ga", 0.667, 0.6678, 0.054], ["Ga", 0.8337, 0.9997, 0.0554], ["Ga", 0.6676, 0.1674, 0.0569], ["Ga", 0.834, 0.5016, 0.0555], ["Ga", 0.9996, 0.8323, 0.0549], ["Ga", 0.0007, 0.3335, 0.0557], ["N", 0.0, 0.5, 0.0692], ["N", 0.1667, 0.8333, 0.0692], ["N", 0.0, 0.0, 0.0692], ["N", 0.1667, 0.3333, 0.0692], ["N", 0.3333, 0.6667, 0.0692], ["N", 0.3333, 0.1667, 0.0692], ["N", 0.5, 0.5, 0.0692], ["N", 0.6667, 0.8333, 0.0692], ["N", 0.5, 0.0, 0.0692], ["N", 0.6667, 0.3333, 0.0692], ["N", 0.8333, 0.6667, 0.0692], ["N", 0.8333, 0.1667, 0.0692], ["Ga", 0.0, 0.5, 0.111], ["Ga", 0.1667, 0.8333, 0.111], ["Ga", 0.0, 0.0, 0.111], ["Ga", 0.1667, 0.3333, 0.111], ["Ga", 0.3333, 0.6667, 0.111], ["Ga", 0.3333, 0.1667, 0.111], ["Ga", 0.5, 0.5, 0.111], ["Ga", 0.6667, 0.8333, 0.111], ["Ga", 0.5, 0.0, 0.111], ["Ga", 0.6667, 0.3333, 0.111], ["Ga", 0.8333, 0.6667, 0.111], ["Ga", 0.8333, 0.1667, 0.111], ["N", 0.1667, 0.6667, 0.1247], ["N", 0.3333, 1.0, 0.1247], ["N", 0.1667, 0.1667, 0.1247], ["N", 0.3333, 0.5, 0.1247], ["N", 0.5, 0.8333, 0.1247], ["N", 0.5, 0.3333, 0.1247], ["N", 0.6667, 0.6667, 0.1247], ["N", 0.8333, 1.0, 0.1247], ["N", 0.6667, 0.1667, 0.1247], ["N", 0.8333, 0.5, 0.1247], ["N", 0.0, 0.8333, 0.1247], ["N", 1.0, 0.3333, 0.1247], ["Ga", 0.1667, 0.6667, 0.1665], ["Ga", 0.3333, 1.0, 0.1665], ["Ga", 0.1667, 0.1667, 0.1665], ["Ga", 0.3333, 0.5, 0.1665], ["Ga", 0.5, 0.8333, 0.1665], ["Ga", 0.5, 0.3333, 0.1665], ["Ga", 0.6667, 0.6667, 0.1665], ["Ga", 0.8333, 1.0, 0.1665], ["Ga", 0.6667, 0.1667, 0.1665], ["Ga", 0.8333, 0.5, 0.1665], ["Ga", 0.0, 0.8333, 0.1665], ["Ga", 1.0, 0.3333, 0.1665], ["N", 0.0, 0.5, 0.1802], ["N", 0.1667, 0.8333, 0.1802], ["N", 0.0, 0.0, 0.1802], ["N", 0.1667, 0.3333, 0.1802], ["N", 0.3333, 0.6667, 0.1802], ["N", 0.3333, 0.1667, 0.1802], ["N", 0.5, 0.5, 0.1802], ["N", 0.6667, 0.8333, 0.1802], ["N", 0.5, 0.0, 0.1802], ["N", 0.6667, 0.3333, 0.1802], ["N", 0.8333, 0.6667, 0.1802], ["N", 0.8333, 0.1667, 0.1802], ["Ga", 0.0, 0.5, 0.222], ["Ga", 0.1667, 0.8333, 0.222], ["Ga", 0.0, 0.0, 0.222], ["Ga", 0.1667, 0.3333, 0.222], ["Ga", 0.3333, 0.6667, 0.222], ["Ga", 0.3333, 0.1667, 0.222], ["Ga", 0.5, 0.5, 0.222], ["Ga", 0.6667, 0.8333, 0.222], ["Ga", 0.5, 0.0, 0.222], ["Ga", 0.6667, 0.3333, 0.222], ["Ga", 0.8333, 0.6667, 0.222], ["Ga", 0.8333, 0.1667, 0.222], ["N", 0.1667, 0.6667, 0.2357], ["N", 0.3333, 1.0, 0.2357], ["N", 0.1667, 0.1667, 0.2357], ["N", 0.3333, 0.5, 0.2357], ["N", 0.5, 0.8333, 0.2357], ["N", 0.5, 0.3333, 0.2357], ["N", 0.6667, 0.6667, 0.2357], ["N", 0.8333, 1.0, 0.2357], ["N", 0.6667, 0.1667, 0.2357], ["N", 0.8333, 0.5, 0.2357], ["N", 0.0, 0.8333, 0.2357], ["N", 1.0, 0.3333, 0.2357], ["H", 0.3333, 1.0, 0.2574], ["H", 0.1667, 0.1667, 0.2574], ["H", 0.3333, 0.5, 0.2574], ["H", 0.5, 0.8333, 0.2574], ["H", 0.6667, 0.6667, 0.2574], ["H", 0.6667, 0.1667, 0.2574], ["H", 0.8333, 0.5, 0.2574], ["H", 0.0, 0.8333, 0.2574], ["H", 1.0, 0.3333, 0.2574], ["O", 0.3824, 0.8439, 0.8564], ["Ta", 0.0856, 0.2688, 0.8915], ["O", 0.164, 0.8698, 0.6375], ["O", 0.7567, 0.2105, 0.9119], ["O", 0.6931, 0.7269, 0.6892], ["O", 0.734, 0.2214, 0.8435], ["O", 0.2567, 0.3943, 0.9111], ["O", 0.9826, 0.4877, 0.6379], ["O", 0.4162, 0.4048, 0.7928], ["O", 0.2858, 0.9139, 0.9101], ["O", 0.4077, 0.1733, 0.7427], ["Ta", 0.8222, 0.0569, 0.7616], ["O", 0.8103, 0.1983, 0.7445], ["O", 0.6693, 0.9144, 0.8442], ["O", 0.334, 0.6539, 0.6374], ["Ta", 0.4987, 0.3951, 0.7373], ["O", 0.1427, 0.9086, 0.7461], ["O", 0.01, 0.7475, 0.7977], ["O", 0.54, 0.8627, 0.688], ["Ta", 0.3003, 0.0363, 0.7669], ["O", 0.8113, 0.1752, 0.9628], ["O", 0.4831, 0.5015, 0.6384], ["O", 0.6972, 0.6733, 0.9018], ["Ta", 0.755, 0.0324, 0.9288], ["O", 0.8437, 0.0185, 0.6798], ["O", 0.6407, 0.9639, 0.7831], ["Ta", 0.8529, 0.3577, 0.6633], ["Ta", 0.7024, 0.7921, 0.8683], ["O", 0.2019, 0.1298, 0.9099], ["O", 0.1927, 0.315, 0.9635], ["Ta", 0.6565, 0.0005, 0.6635], ["O", 0.8595, 0.818, 0.8488], ["Ta", 0.0982, 0.5292, 0.8016], ["Ta", 0.4604, 0.8083, 0.7834], ["O", 0.8755, 0.8978, 0.7696], ["Ta", 0.2819, 0.9128, 0.8688], ["O", 0.7127, 0.9032, 0.9588], ["O", 0.5447, 0.6359, 0.8528], ["O", 0.9744, 0.4665, 0.962], ["Ta", 0.3809, 0.272, 0.8715], ["O", 0.5502, 0.9348, 0.9183], ["Ta", 0.9607, 0.7948, 0.7628], ["O", 0.4948, 0.0247, 0.9657], ["Ta", 0.1477, 0.9825, 0.9365], ["O", 0.2988, 0.3477, 0.7436], ["O", 0.9726, 0.527, 0.8306], ["Ta", 0.5466, 0.5428, 0.8172], ["O", 0.8209, 0.4735, 0.9162], ["O", 0.0154, 0.507, 0.7677], ["O", 0.8477, 0.1772, 0.6381], ["Er", 0.5075, 0.2105, 0.6708], ["O", 0.3905, 0.9494, 0.7828], ["O", 0.3288, 0.1593, 0.6399], ["O", 0.3729, 0.1039, 0.8592], ["O", 0.9898, 0.3161, 0.6833], ["Ta", 0.8379, 0.6555, 0.9184], ["Ta", 0.2049, 0.2793, 0.7773], ["O", 0.1068, 0.8154, 0.851], ["O", 0.7109, 0.9052, 0.7329], ["Ta", 0.8343, 0.8316, 0.6636], ["O", 0.0242, 0.9877, 0.9615], ["O", 0.4358, 0.7531, 0.7461], ["O", 0.8402, 0.4535, 0.6932], ["O", 0.3218, 0.0224, 0.6873], ["O", 0.2294, 0.1245, 0.7907], ["O", 0.5305, 0.0109, 0.6377], ["Ta", 0.3938, 0.882, 0.9411], ["O", 0.8265, 0.705, 0.6369], ["O", 0.8807, 0.1417, 0.8003], ["O", 0.4653, 0.3332, 0.9069], ["Ta", 0.3353, 0.3291, 0.9394], ["O", 0.5097, 0.3925, 0.8457], ["O", 0.2053, 0.8684, 0.9605], ["O", 0.0394, 0.4041, 0.8855], ["O", 0.8708, 0.6423, 0.7411], ["Er", 0.8484, 0.3913, 0.8731], ["O", 0.8578, 0.5972, 0.8713], ["O", 0.563, 0.592, 0.7383], ["O", 0.3538, 0.7188, 0.9601], ["Ta", 0.9209, 0.688, 0.8359], ["O", 0.0363, 0.1687, 0.759], ["Ta", 0.7993, 0.1021, 0.8358], ["O", 0.3141, 0.1538, 0.9592], ["O", 0.7365, 0.5973, 0.8136], ["O", 0.6604, 0.326, 0.964], ["O", 0.153, 0.3922, 0.8008], ["O", 0.2187, 0.2713, 0.8613], ["Ta", 0.3411, 0.513, 0.6563], ["O", 0.688, 0.3312, 0.6394], ["O", 0.947, 0.1551, 0.86], ["O", 0.0079, 0.8236, 0.9137], ["Ta", 0.8074, 0.336, 0.9445], ["O", 0.6874, 0.1698, 0.6816], ["O", 0.6424, 0.3922, 0.7561], ["Ta", 0.1799, 0.0005, 0.6648], ["O", 0.0013, 0.0178, 0.6379], ["O", 0.5163, 0.6851, 0.7995], ["Er", 0.8318, 0.4169, 0.739], ["O", 0.7632, 0.9295, 0.8975], ["O", 0.2674, 0.6909, 0.8006], ["Ta", 0.5669, 0.7414, 0.7172], ["O", 0.4803, 0.4719, 0.9599], ["O", 0.6965, 0.8715, 0.6382], ["O", 0.9585, 0.1508, 0.9194], ["O", 0.52, 0.3677, 0.6996], ["O", 0.1512, 0.1596, 0.6826], ["O", 0.1718, 0.3435, 0.64], ["Ta", 0.0132, 0.1788, 0.6653], ["O", 0.9996, 0.8737, 0.6832], ["O", 0.3939, 0.5766, 0.6926], ["O", 0.8242, 0.6599, 0.9576]]}, "structure_after_r2scan": {"lattice_angstrom": [[9.567, 5.524, 0.0], [-9.567, 5.524, 0.0], [0.0, 0.0, 46.801]], "sites_fractional": [["Ga", 0.9996, 0.5037, 0.5996], ["Ga", 0.1665, 0.8389, 0.5999], ["Ga", 0.9995, 0.0026, 0.5988], ["Ga", 0.1663, 0.3357, 0.599], ["Ga", 0.3334, 0.6703, 0.5983], ["Ga", 0.3338, 0.1683, 0.601], ["Ga", 0.5006, 0.5027, 0.5994], ["Ga", 0.6683, 0.8377, 0.5998], ["Ga", 0.502, 0.0033, 0.5991], ["Ga", 0.6701, 0.3368, 0.6005], ["Ga", 0.8331, 0.6722, 0.5999], ["Ga", 0.8343, 0.1697, 0.5988], ["N", 0.1663, 0.6712, 0.5865], ["N", 0.3359, 0.0037, 0.5861], ["N", 0.1686, 0.1701, 0.5862], ["N", 0.3327, 0.5014, 0.5856], ["N", 0.5011, 0.8356, 0.5859], ["N", 0.5015, 0.3355, 0.5871], ["N", 0.6647, 0.6696, 0.586], ["N", 0.8338, 0.0033, 0.5852], ["N", 0.6686, 0.1707, 0.5855], ["N", 0.8331, 0.5054, 0.5863], ["N", 0.9996, 0.8367, 0.5854], ["N", 0.0015, 0.3371, 0.5857], ["Ga", 0.1663, 0.6674, 0.5444], ["Ga", 0.3337, 0.0006, 0.5444], ["Ga", 0.1673, 0.1671, 0.5443], ["Ga", 0.3333, 0.4999, 0.5439], ["Ga", 0.5006, 0.8339, 0.5441], ["Ga", 0.5003, 0.3333, 0.5448], ["Ga", 0.6665, 0.6672, 0.5443], ["Ga", 0.8334, 0.0004, 0.5439], ["Ga", 0.667, 0.1674, 0.5441], ["Ga", 0.8329, 0.5008, 0.5445], ["Ga", 0.9998, 0.8335, 0.5441], ["Ga", 0.0002, 0.3338, 0.544], ["N", 0.0, 0.5, 0.5303], ["N", 0.1667, 0.8333, 0.5303], ["N", 0.0, 0.0, 0.5303], ["N", 0.1667, 0.3333, 0.5303], ["N", 0.3333, 0.6667, 0.5303], ["N", 0.3333, 0.1667, 0.5303], ["N", 0.5, 0.5, 0.5303], ["N", 0.6667, 0.8333, 0.5303], ["N", 0.5, 0.0, 0.5303], ["N", 0.6667, 0.3333, 0.5303], ["N", 0.8333, 0.6667, 0.5303], ["N", 0.8333, 0.1667, 0.5303], ["Ga", 0.0, 0.5, 0.4885], ["Ga", 0.1667, 0.8333, 0.4885], ["Ga", 0.0, 0.0, 0.4885], ["Ga", 0.1667, 0.3333, 0.4885], ["Ga", 0.3333, 0.6667, 0.4885], ["Ga", 0.3333, 0.1667, 0.4885], ["Ga", 0.5, 0.5, 0.4885], ["Ga", 0.6667, 0.8333, 0.4885], ["Ga", 0.5, 0.0, 0.4885], ["Ga", 0.6667, 0.3333, 0.4885], ["Ga", 0.8333, 0.6667, 0.4885], ["Ga", 0.8333, 0.1667, 0.4885], ["N", 0.1667, 0.6667, 0.4748], ["N", 0.3333, 1.0, 0.4748], ["N", 0.1667, 0.1667, 0.4748], ["N", 0.3333, 0.5, 0.4748], ["N", 0.5, 0.8333, 0.4748], ["N", 0.5, 0.3333, 0.4748], ["N", 0.6667, 0.6667, 0.4748], ["N", 0.8333, 1.0, 0.4748], ["N", 0.6667, 0.1667, 0.4748], ["N", 0.8333, 0.5, 0.4748], ["N", 0.0, 0.8333, 0.4748], ["N", 1.0, 0.3333, 0.4748], ["Ga", 0.1667, 0.6667, 0.433], ["Ga", 0.3333, 1.0, 0.433], ["Ga", 0.1667, 0.1667, 0.433], ["Ga", 0.3333, 0.5, 0.433], ["Ga", 0.5, 0.8333, 0.433], ["Ga", 0.5, 0.3333, 0.433], ["Ga", 0.6667, 0.6667, 0.433], ["Ga", 0.8333, 1.0, 0.433], ["Ga", 0.6667, 0.1667, 0.433], ["Ga", 0.8333, 0.5, 0.433], ["Ga", 0.0, 0.8333, 0.433], ["Ga", 1.0, 0.3333, 0.433], ["N", 0.0, 0.5, 0.4194], ["N", 0.1667, 0.8333, 0.4194], ["N", 0.0, 0.0, 0.4194], ["N", 0.1667, 0.3333, 0.4194], ["N", 0.3333, 0.6667, 0.4194], ["N", 0.3333, 0.1667, 0.4194], ["N", 0.5, 0.5, 0.4194], ["N", 0.6667, 0.8333, 0.4194], ["N", 0.5, 0.0, 0.4194], ["N", 0.6667, 0.3333, 0.4194], ["N", 0.8333, 0.6667, 0.4194], ["N", 0.8333, 0.1667, 0.4194], ["Ga", 0.0, 0.5, 0.3775], ["Ga", 0.1667, 0.8333, 0.3775], ["Ga", 0.0, 0.0, 0.3775], ["Ga", 0.1667, 0.3333, 0.3775], ["Ga", 0.3333, 0.6667, 0.3775], ["Ga", 0.3333, 0.1667, 0.3775], ["Ga", 0.5, 0.5, 0.3775], ["Ga", 0.6667, 0.8333, 0.3775], ["Ga", 0.5, 0.0, 0.3775], ["Ga", 0.6667, 0.3333, 0.3775], ["Ga", 0.8333, 0.6667, 0.3775], ["Ga", 0.8333, 0.1667, 0.3775], ["N", 0.1667, 0.6667, 0.3639], ["N", 0.3333, 1.0, 0.3639], ["N", 0.1667, 0.1667, 0.3639], ["N", 0.3333, 0.5, 0.3639], ["N", 0.5, 0.8333, 0.3639], ["N", 0.5, 0.3333, 0.3639], ["N", 0.6667, 0.6667, 0.3639], ["N", 0.8333, 1.0, 0.3639], ["N", 0.6667, 0.1667, 0.3639], ["N", 0.8333, 0.5, 0.3639], ["N", 0.0, 0.8333, 0.3639], ["N", 1.0, 0.3333, 0.3639], ["H", 0.3333, 1.0, 0.3421], ["H", 0.1667, 0.1667, 0.3421], ["H", 0.3333, 0.5, 0.3421], ["H", 0.5, 0.8333, 0.3421], ["H", 0.6667, 0.6667, 0.3421], ["H", 0.6667, 0.1667, 0.3421], ["H", 0.8333, 0.5, 0.3421], ["H", 0.0, 0.8333, 0.3421], ["H", 1.0, 0.3333, 0.3421], ["Ga", 0.9969, 0.4942, 0.9999], ["Ga", 0.1694, 0.8319, 0.9999], ["Ga", 0.0012, 0.9961, 0.0], ["Ga", 0.1666, 0.3296, 0.9988], ["Ga", 0.3349, 0.6667, 0.999], ["Ga", 0.3306, 0.1618, 0.9998], ["Ga", 0.4971, 0.4958, 0.9984], ["Ga", 0.67, 0.8373, 0.998], ["Ga", 0.5017, 0.0015, 0.0024], ["Ga", 0.6629, 0.3299, 0.0036], ["Ga", 0.83, 0.6607, 0.9975], ["Ga", 0.8332, 0.1626, 0.0021], ["N", 0.1654, 0.663, 0.0125], ["N", 0.3323, 0.9985, 0.0144], ["N", 0.1655, 0.1629, 0.0139], ["N", 0.333, 0.5001, 0.0126], ["N", 0.5021, 0.8324, 0.0135], ["N", 0.495, 0.3301, 0.014], ["N", 0.6651, 0.6656, 0.0112], ["N", 0.8368, 0.9976, 0.014], ["N", 0.6676, 0.1646, 0.0158], ["N", 0.8324, 0.4993, 0.014], ["N", 0.9985, 0.8261, 0.0125], ["N", 0.0018, 0.3304, 0.0138], ["Ga", 0.1666, 0.6662, 0.0549], ["Ga", 0.3329, 0.0003, 0.0558], ["Ga", 0.1664, 0.1663, 0.0552], ["Ga", 0.3333, 0.5001, 0.0547], ["Ga", 0.5006, 0.8327, 0.0552], ["Ga", 0.4984, 0.3329, 0.0556], ["Ga", 0.6665, 0.6666, 0.0541], ["Ga", 0.8338, 0.9993, 0.0555], ["Ga", 0.6668, 0.1662, 0.0566], ["Ga", 0.834, 0.5011, 0.0555], ["Ga", 0.9994, 0.8318, 0.0548], ["Ga", 0.001, 0.3332, 0.0553], ["N", 0.0, 0.5, 0.0692], ["N", 0.1667, 0.8333, 0.0692], ["N", 0.0, 0.0, 0.0692], ["N", 0.1667, 0.3333, 0.0692], ["N", 0.3333, 0.6667, 0.0692], ["N", 0.3333, 0.1667, 0.0692], ["N", 0.5, 0.5, 0.0692], ["N", 0.6667, 0.8333, 0.0692], ["N", 0.5, 0.0, 0.0692], ["N", 0.6667, 0.3333, 0.0692], ["N", 0.8333, 0.6667, 0.0692], ["N", 0.8333, 0.1667, 0.0692], ["Ga", 0.0, 0.5, 0.111], ["Ga", 0.1667, 0.8333, 0.111], ["Ga", 0.0, 0.0, 0.111], ["Ga", 0.1667, 0.3333, 0.111], ["Ga", 0.3333, 0.6667, 0.111], ["Ga", 0.3333, 0.1667, 0.111], ["Ga", 0.5, 0.5, 0.111], ["Ga", 0.6667, 0.8333, 0.111], ["Ga", 0.5, 0.0, 0.111], ["Ga", 0.6667, 0.3333, 0.111], ["Ga", 0.8333, 0.6667, 0.111], ["Ga", 0.8333, 0.1667, 0.111], ["N", 0.1667, 0.6667, 0.1247], ["N", 0.3333, 1.0, 0.1247], ["N", 0.1667, 0.1667, 0.1247], ["N", 0.3333, 0.5, 0.1247], ["N", 0.5, 0.8333, 0.1247], ["N", 0.5, 0.3333, 0.1247], ["N", 0.6667, 0.6667, 0.1247], ["N", 0.8333, 1.0, 0.1247], ["N", 0.6667, 0.1667, 0.1247], ["N", 0.8333, 0.5, 0.1247], ["N", 0.0, 0.8333, 0.1247], ["N", 1.0, 0.3333, 0.1247], ["Ga", 0.1667, 0.6667, 0.1665], ["Ga", 0.3333, 1.0, 0.1665], ["Ga", 0.1667, 0.1667, 0.1665], ["Ga", 0.3333, 0.5, 0.1665], ["Ga", 0.5, 0.8333, 0.1665], ["Ga", 0.5, 0.3333, 0.1665], ["Ga", 0.6667, 0.6667, 0.1665], ["Ga", 0.8333, 1.0, 0.1665], ["Ga", 0.6667, 0.1667, 0.1665], ["Ga", 0.8333, 0.5, 0.1665], ["Ga", 0.0, 0.8333, 0.1665], ["Ga", 1.0, 0.3333, 0.1665], ["N", 0.0, 0.5, 0.1802], ["N", 0.1667, 0.8333, 0.1802], ["N", 0.0, 0.0, 0.1802], ["N", 0.1667, 0.3333, 0.1802], ["N", 0.3333, 0.6667, 0.1802], ["N", 0.3333, 0.1667, 0.1802], ["N", 0.5, 0.5, 0.1802], ["N", 0.6667, 0.8333, 0.1802], ["N", 0.5, 0.0, 0.1802], ["N", 0.6667, 0.3333, 0.1802], ["N", 0.8333, 0.6667, 0.1802], ["N", 0.8333, 0.1667, 0.1802], ["Ga", 0.0, 0.5, 0.222], ["Ga", 0.1667, 0.8333, 0.222], ["Ga", 0.0, 0.0, 0.222], ["Ga", 0.1667, 0.3333, 0.222], ["Ga", 0.3333, 0.6667, 0.222], ["Ga", 0.3333, 0.1667, 0.222], ["Ga", 0.5, 0.5, 0.222], ["Ga", 0.6667, 0.8333, 0.222], ["Ga", 0.5, 0.0, 0.222], ["Ga", 0.6667, 0.3333, 0.222], ["Ga", 0.8333, 0.6667, 0.222], ["Ga", 0.8333, 0.1667, 0.222], ["N", 0.1667, 0.6667, 0.2357], ["N", 0.3333, 1.0, 0.2357], ["N", 0.1667, 0.1667, 0.2357], ["N", 0.3333, 0.5, 0.2357], ["N", 0.5, 0.8333, 0.2357], ["N", 0.5, 0.3333, 0.2357], ["N", 0.6667, 0.6667, 0.2357], ["N", 0.8333, 1.0, 0.2357], ["N", 0.6667, 0.1667, 0.2357], ["N", 0.8333, 0.5, 0.2357], ["N", 0.0, 0.8333, 0.2357], ["N", 1.0, 0.3333, 0.2357], ["H", 0.3333, 1.0, 0.2574], ["H", 0.1667, 0.1667, 0.2574], ["H", 0.3333, 0.5, 0.2574], ["H", 0.5, 0.8333, 0.2574], ["H", 0.6667, 0.6667, 0.2574], ["H", 0.6667, 0.1667, 0.2574], ["H", 0.8333, 0.5, 0.2574], ["H", 0.0, 0.8333, 0.2574], ["H", 1.0, 0.3333, 0.2574], ["O", 0.3888, 0.865, 0.8449], ["Ta", 0.0432, 0.2545, 0.8895], ["O", 0.1626, 0.8711, 0.6379], ["O", 0.7333, 0.1789, 0.9129], ["O", 0.6925, 0.7361, 0.6924], ["O", 0.6675, 0.1991, 0.8415], ["O", 0.2401, 0.3445, 0.904], ["O", 0.9767, 0.4865, 0.6383], ["O", 0.4127, 0.3979, 0.7894], ["O", 0.2834, 0.8792, 0.9064], ["O", 0.3937, 0.1691, 0.7441], ["Ta", 0.8153, 0.0594, 0.7657], ["O", 0.7891, 0.1897, 0.7477], ["O", 0.6663, 0.911, 0.8508], ["O", 0.3318, 0.653, 0.6378], ["Ta", 0.4852, 0.3907, 0.739], ["O", 0.131, 0.8966, 0.7488], ["O", 0.9776, 0.7179, 0.7982], ["O", 0.5372, 0.8672, 0.6903], ["Ta", 0.2899, 0.0306, 0.7683], ["O", 0.8076, 0.1587, 0.963], ["O", 0.4792, 0.5023, 0.6391], ["O", 0.6856, 0.6507, 0.9031], ["Ta", 0.743, 0.0101, 0.9293], ["O", 0.8405, 0.0188, 0.6804], ["O", 0.6338, 0.9604, 0.794], ["Ta", 0.8472, 0.3559, 0.6637], ["Ta", 0.6994, 0.7803, 0.8703], ["O", 0.1935, 0.0892, 0.9086], ["O", 0.1869, 0.3172, 0.9605], ["Ta", 0.6515, 0.999, 0.6645], ["O", 0.8511, 0.7976, 0.8495], ["Ta", 0.0766, 0.5094, 0.801], ["Ta", 0.4417, 0.8014, 0.789], ["O", 0.865, 0.891, 0.7721], ["Ta", 0.2747, 0.8988, 0.8652], ["O", 0.7019, 0.8848, 0.9599], ["O", 0.5391, 0.6289, 0.8553], ["O", 0.9619, 0.454, 0.9617], ["Ta", 0.315, 0.2414, 0.8746], ["O", 0.5433, 0.8979, 0.9166], ["Ta", 0.9456, 0.7843, 0.7639], ["O", 0.4906, 0.0036, 0.9632], ["Ta", 0.1305, 0.9515, 0.936], ["O", 0.2807, 0.3395, 0.7426], ["O", 0.9478, 0.4957, 0.8304], ["Ta", 0.5199, 0.5229, 0.8198], ["O", 0.787, 0.4356, 0.9155], ["O", 0.9956, 0.4846, 0.7669], ["O", 0.8433, 0.1767, 0.6387], ["Er", 0.5037, 0.2133, 0.6717], ["O", 0.3843, 0.9494, 0.7848], ["O", 0.3289, 0.1617, 0.6405], ["O", 0.3285, 0.0862, 0.8593], ["O", 0.9848, 0.3155, 0.6837], ["Ta", 0.8223, 0.6249, 0.9182], ["Ta", 0.1975, 0.2735, 0.7773], ["O", 0.094, 0.7842, 0.8507], ["O", 0.697, 0.9054, 0.7377], ["Ta", 0.829, 0.8308, 0.6652], ["O", 0.0156, 0.9732, 0.9609], ["O", 0.4336, 0.7573, 0.7511], ["O", 0.8309, 0.4483, 0.6938], ["O", 0.321, 0.026, 0.6877], ["O", 0.2173, 0.1182, 0.7918], ["O", 0.5262, 0.0062, 0.6381], ["Ta", 0.3878, 0.8579, 0.939], ["O", 0.8216, 0.7051, 0.638], ["O", 0.8702, 0.1608, 0.8027], ["O", 0.4435, 0.3088, 0.9061], ["Ta", 0.3309, 0.3123, 0.9391], ["O", 0.4217, 0.3687, 0.8461], ["O", 0.2041, 0.8556, 0.9598], ["O", 0.0195, 0.4079, 0.8914], ["O", 0.8571, 0.6337, 0.7413], ["Er", 0.8191, 0.3515, 0.8727], ["O", 0.8456, 0.5696, 0.8728], ["O", 0.55, 0.5887, 0.7393], ["O", 0.3444, 0.6986, 0.9596], ["Ta", 0.9027, 0.6607, 0.8375], ["O", 0.0204, 0.1618, 0.7607], ["Ta", 0.7381, 0.0868, 0.8323], ["O", 0.3065, 0.1465, 0.9596], ["O", 0.7049, 0.5619, 0.8189], ["O", 0.6529, 0.3056, 0.9649], ["O", 0.1517, 0.388, 0.8012], ["O", 0.1359, 0.2016, 0.8603], ["Ta", 0.3379, 0.5137, 0.6574], ["O", 0.6807, 0.3289, 0.6399], ["O", 0.8816, 0.1824, 0.861], ["O", 0.9967, 0.7928, 0.9143], ["Ta", 0.7972, 0.3155, 0.9445], ["O", 0.6806, 0.1693, 0.6819], ["O", 0.6309, 0.387, 0.7568], ["Ta", 0.1775, 0.0011, 0.6652], ["O", 0.9993, 0.019, 0.6384], ["O", 0.4891, 0.6688, 0.8033], ["Er", 0.8155, 0.4101, 0.7393], ["O", 0.7786, 0.912, 0.901], ["O", 0.2408, 0.6781, 0.7998], ["Ta", 0.5585, 0.7445, 0.7201], ["O", 0.4738, 0.4562, 0.9596], ["O", 0.6915, 0.8692, 0.6392], ["O", 0.9493, 0.1404, 0.9198], ["O", 0.5082, 0.3622, 0.7012], ["O", 0.1484, 0.1601, 0.6831], ["O", 0.1679, 0.3431, 0.6404], ["Ta", 0.0109, 0.1797, 0.6657], ["O", 0.9977, 0.875, 0.6838], ["O", 0.3914, 0.5832, 0.6933], ["O", 0.8145, 0.6372, 0.9578]]}, "definitions": "The barrier for holes is the channel's valence edge less the insulator's, and that for electrons is the insulator's conduction edge less the channel's. By our own rule, the glass's valence edge passes over one filled level for every 20 anions, which in oxides usually puts it 0.2 to 0.7 eV under the highest, and with nitrogen can put it further. Its conduction edge passes over up to as many empty levels that are spread over fewer than ten atoms.", "run_times": ["r²SCAN and HSE06 on the channel's crystal in our DFT code (4 atoms): 11 s on 16 vCPUs (Intel Xeon).", "melt, quench and vibrations of the glass with PET-MAD, 6 runs (102 atoms): 1,418 to 2,012 s each on 4 vCPUs (AMD EPYC).", "r²SCAN relaxation of the glass in our DFT code, 6 runs (102 atoms): 245 to 783 s each on 16 vCPUs (AMD EPYC, Intel Xeon).", "levels of the glass in our DFT code, once with HSE06 and twice with dielectric-dependent PBE0, 6 runs (102 atoms): 231 to 767 s each on 16 vCPUs (AMD EPYC, Intel Xeon).", "melt and quench of the insulator on the channel with PET-MAD, 10 runs (279 atoms): 890 to 1,611 s each on 16 vCPUs (AMD EPYC, Intel Xeon).", "r²SCAN relaxation of the stack in our DFT code, 10 runs (369 atoms): 392 to 779 s each on 16 vCPUs (AMD EPYC, Intel Xeon)."]}